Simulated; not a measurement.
{"formula": "BiTiNbO6", "space_group": "P1", "property": "Seebeck coefficient against doping and temperature", "of": {"carriers": "electrons"}, "method": {"name": "Boltzmann equation at a constant relaxation time, on HSE06's bands with spin–orbit coupling, as our own script fitted them to its levels and r²SCAN's", "program": "The DFT code and BoltzTraP2 26.3.1", "known_error": "In our only tests with gaps over 1 eV in r²SCAN, on three oxides and TiCoSb, whose gaps reach 2.2 eV, it fell short of all 14 measured coefficients, typically by a third."}, "notes": ["BoltzTraP2 interpolated the bands from 568 k-points that symmetry leaves distinct, and misses further points near the edges by about 1 meV.", "Each mass is that of one parabolic band with as many electrons and the same conductivity or Seebeck coefficient.", "The values without an axis are for grains of all orientations side by side. In so low a symmetry the axes are the conductivity's principal ones, which are found anew at each doping and temperature.", "While one sign of carrier conducts, the coefficient depends on how the relaxation time changes with energy, and not on its length. The second set of values has scattering in proportion to the density of states, which in doped crystals missed measurements by more, nearly always falling short, and sometimes had the wrong sign.", "Doping only moves the Fermi level in the static crystal's bands, which is crude at 10²¹ per cm³. Phonon drag and polarons are left out, and whether the crystal can be so doped or so heated isn't calculated.", "The remaining notes are on the crystal's structure and ground state.", "With spin–orbit coupling a gap in r²SCAN is usually too narrow, so it needn't be nearer the real one than the gap without."], "values": {"net_doping_per_cm3": [1e+18, 1e+19, 1e+20, 1e+21], "seebeck_coefficient_microvolt_per_K": {"300 K": [-518, -323, -151, -65], "600 K": [-640, -442, -254, -103], "900 K": [-703, -505, -310, -132]}, "seebeck_coefficient_with_scattering_by_density_of_states_microvolt_per_K": {"300 K": [-449, -254, -81, -9], "600 K": [-548, -351, -162, -26], "900 K": [-615, -417, -222, -56]}, "seebeck_coefficient_by_axis_microvolt_per_K": {"best conducting": {"300 K": [-520, -324, -152, -59], "600 K": [-635, -438, -248, -95], "900 K": [-694, -496, -301, -121]}, "second": {"300 K": [-517, -322, -152, -82], "600 K": [-655, -458, -272, -120], "900 K": [-722, -524, -329, -148]}, "third": {"300 K": [-516, -320, -149, -54], "600 K": [-633, -436, -247, -98], "900 K": [-700, -502, -307, -135]}}, "conductivity_over_relaxation_time_1e18_per_ohm_m_s": {"300 K": [0.024, 0.23, 2.1, 14], "600 K": [0.018, 0.18, 1.7, 12], "900 K": [0.013, 0.13, 1.3, 9.8]}, "conductivity_over_relaxation_time_by_axis_1e18_per_ohm_m_s": {"best conducting": {"300 K": [0.04, 0.39, 3.6, 23], "600 K": [0.03, 0.29, 2.8, 19], "900 K": [0.021, 0.21, 2.0, 15]}, "second": {"300 K": [0.018, 0.17, 1.6, 13], "600 K": [0.014, 0.14, 1.3, 11], "900 K": [0.011, 0.11, 1.1, 9.2]}, "third": {"300 K": [0.014, 0.14, 1.2, 7.2], "600 K": [0.01, 0.099, 0.93, 6.2], "900 K": [0.0072, 0.071, 0.69, 5.2]}}, "fermi_level_above_the_conduction_band_bottom_eV": {"300 K": [-0.09, -0.03, 0.05, 0.19], "600 K": [-0.25, -0.13, 0.0, 0.17], "900 K": [-0.45, -0.27, -0.08, 0.13]}, "conductivity_mass_in_electron_masses": {"300 K": [1.2, 1.2, 1.3, 2.0], "600 K": [1.6, 1.6, 1.7, 2.3], "900 K": [2.1, 2.1, 2.2, 2.9]}, "seebeck_mass_in_electron_masses": {"300 K": [1.2, 1.2, 1.3, 2.2], "600 K": [1.6, 1.6, 1.6, 1.9], "900 K": [1.7, 1.7, 1.7, 1.7]}, "highest_power_factor_over_relaxation_time_1e10_W_per_m_K2_s": {"300 K": 6.4, "600 K": 15, "900 K": 19}, "doping_at_that_power_factor_per_cm3": {"300 K": 7e+20, "600 K": 5e+20, "900 K": 6e+20}, "seebeck_coefficient_at_that_power_factor_microvolt_per_K": {"300 K": -76, "600 K": -147, "900 K": -174}, "with_a_coefficient_of_at_least_100_microvolt_per_K": {"highest_power_factor_over_relaxation_time_1e10_W_per_m_K2_s": {"300 K": 5.6}, "doping_at_that_power_factor_per_cm3": {"300 K": 3e+20}, "seebeck_coefficient_at_that_power_factor_microvolt_per_K": {"300 K": -100}}, "gap_of_these_bands_eV": 3.4}, "structure": {"cell": {"a": 5.286, "b": 6.944, "c": 7.569, "alpha": 67.96, "beta": 69.97, "gamma": 81.75}, "sites": [["Bi", "1a", 0, 0, 0], ["Bi", "1a", 0.4645, 0.9902, 0.5027], ["Ti", "1a", 0.0103, 0.3565, 0.2367], ["Ti", "1a", 0.5243, 0.3655, 0.7208], ["Nb", "1a", 0.4336, 0.5996, 0.2819], ["Nb", "1a", 0.9295, 0.5887, 0.7968], ["O", "1a", 0.0111, 0.849, 0.7804], ["O", "1a", 0.1565, 0.6586, 0.1667], ["O", "1a", 0.1975, 0.3765, 0.9472], ["O", "1a", 0.2458, 0.5778, 0.5661], ["O", "1a", 0.2853, 0.2934, 0.3489], ["O", "1a", 0.4188, 0.1124, 0.739], ["O", "1a", 0.5664, 0.8641, 0.188], ["O", "1a", 0.6477, 0.6586, 0.6898], ["O", "1a", 0.7082, 0.4281, 0.4384], ["O", "1a", 0.7355, 0.5167, 0.0835], ["O", "1a", 0.7966, 0.2865, 0.8293], ["O", "1a", 0.8782, 0.0978, 0.3176]], "relaxed_in": "r²SCAN", "starting_structure": "a calculated one from the Materials Project"}, "ground_state": {"method": "r²SCAN", "program": "dft", "energy_above_hull_meV_per_atom": 10, "magnetic_order": "none"}, "notes_on_the_results": {"notes": ["The bands are r²SCAN's, corrected by a fit to HSE06's own levels at 52 k-points. Near the edges the fit misses a point that is left out of it by about 10 meV, on average.", "The bands have a gap of 3.40 eV, against a gap of 2.64 eV in r²SCAN with spin–orbit coupling.", "Within 0.3 eV of their bottom, the conduction bands have minima at the zone-boundary point k = (0.5, 0, 0.5) (one valley). Here k is in the reciprocal axes of the conventional cell. Near the conduction band's bottom the fit misses one of HSE06's own levels by 41 meV, so a valley there may be only the fit's, and the electrons' masses and coefficients may be well off. Valleys with a barrier of under 15 meV between them count as one.", "The highest power factor is sought among the dopings of 10¹⁷ to 10²¹ per cm³ that give the coefficient the carriers' own sign, and leave the Fermi level within 0.5 eV of the gap. At 300 K its coefficient is under 100 μV/K in size, so the carriers' own conduction of heat would leave a poor thermoelectric.", "The remaining notes are on the crystal's structure and ground state.", "Without spin–orbit coupling, a wide gap in r²SCAN of an oxide of Bi is typically within about 10% of the measured edge of absorption."]}, "run_times": {"this_property": ["r²SCAN+SOC single point with band energies, 10 runs (18 atoms, 45 k-points): from 26 s (bands at 10 k-points) to 85 s (bands at 88 k-points) on 16 vCPUs (AMD EPYC), summing to 9.1 min.", "Gaussian-process model of a hybrid's correction to the bands, 4 runs: 3 to 6 s each on 4 vCPUs (AMD EPYC), summing to 18 s.", "HSE06+SOC single point with band energies, 3 runs (18 atoms, 18 k-points, light settings): from 2.8 min to 4.3 min (both of those: bands at 12 k-points) on 16 vCPUs (AMD EPYC), summing to 11 min.", "BoltzTraP2, band interpolation and Boltzmann transport (18 atoms, 16 bands, 568 irreducible k-points): 11 s on 4 vCPUs (AMD EPYC).", "BoltzTraP2, band interpolation and search for valleys (18 atoms, 16 bands, 568 irreducible k-points): 6 s on 4 vCPUs (AMD EPYC).", "Together these used 5.5 vCPU-hours."]}}